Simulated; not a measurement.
{"formula": "CaMgGa2", "space_group": "Pnma", "property": "plasma frequency and Fermi velocity", "method": {"name": "r²SCAN", "program": "The DFT code and BoltzTraP2 26.3.1", "known_error": "In our tests on 28 metals, its plasma frequencies missed the measured ones by 13% in the median and were mostly too high, most of all in the magnets Fe and FeSn, at 1.7 and 2.6 times the measured."}, "notes": ["BoltzTraP2 interpolated the bands from 685 irreducible k-points. The sums over the Fermi surface are at 300 K, without spin–orbit coupling. The plasma frequency is Drude's, unscreened. All electrons are taken to have one mean free path λ, which isn't calculated. Correlations that make electrons heavier are left out."], "structure": {"cell": {"a": 8.12, "b": 4.199, "c": 10.744}, "sites": [["Ca", "4c", 0.1324, 0.25, 0.1342], ["Mg", "4c", 0.4946, 0.25, 0.8899], ["Ga", "4c", 0.1635, 0.25, 0.8279], ["Ga", "4c", 0.2404, 0.25, 0.4302]], "relaxed_in": "r²SCAN", "starting_structure": "a calculated one from the Alexandria database"}, "values": {"plasma_frequency_eV": 3.36, "rms_fermi_velocity_1e5_m_per_s": 5.05, "resistivity_times_mean_free_path_1e-16_ohm_m2": 23.8, "lowest_plasma_frequency_eV": 2.86, "highest_plasma_frequency_eV": 3.81, "resistivity_times_mean_free_path_along_best_axis_1e-16_ohm_m2": 18.2, "resistivity_times_mean_free_path_along_worst_axis_1e-16_ohm_m2": 30.3}, "ground_state": {"method": "r²SCAN", "program": "dft", "energy_above_hull_meV_per_atom": 27, "magnetic_order": "none"}, "notes_on_the_results": {"notes": ["The plasma frequency is 3.81 eV along b, 3.35 along c and 2.86 along a, with a root mean square of 3.36. On their own k-mesh, these sums have 0.39 states per eV and atom at the Fermi level.", "The resistivity times λ is 18.2 × 10⁻¹⁶ Ω m² along b, 26.1 along c and 30.3 along a, with a harmonic mean of 23.8."]}, "run_times": {"this_property": ["r²SCAN single point with band energies, 7 runs (16 atoms, 120 k-points): from 13 s (bands at 46 k-points) to 39 s (bands at 685 k-points) on 16 vCPUs (AMD EPYC), summing to 3.1 min.", "BoltzTraP2, band interpolation and Boltzmann transport, 4 runs (16 atoms): from 4 s (9 bands, 46 irreducible k-points) to 7 s (10 bands, 685 irreducible k-points) on 4 vCPUs (AMD EPYC), summing to 19 s.", "Together these used 50 vCPU-minutes."]}}